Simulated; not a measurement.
{"material": "Cd₀.₀₆₂₅Zn₀.₉₃₇₅O/Mg₀.₁₈₇₅Zn₀.₈₁₂₅O on GaN(0001)", "family": "junctions of wurtzite nitrides and oxides", "design": {"substrate": "GaN", "face": "0001", "first": "Cd0.0625Zn0.9375O", "second": "Mg0.1875Zn0.8125O"}, "junction": "Cd₀.₀₆₂₅Zn₀.₉₃₇₅O/Mg₀.₁₈₇₅Zn₀.₈₁₂₅O on GaN(0001)", "substrate": "GaN", "face": "0001", "method": "VASP. Each layer is strained to the substrate's lattice and relaxed in r²SCAN+rVV10. Its band edges are HSE06's, plus the shift that spin–orbit coupling gives the valence edge in r²SCAN. A superlattice of the two, relaxed in r²SCAN, lines them up. An alloy's conduction edge is the centre of its lowest unfolded valley.", "check_against_measurements": {"summary": "Against ten measured wurtzite junctions, all with GaN or ZnO as one side, changes in the barrier for holes were worse than predicting none. That comes from ScAlN on GaN, which missed a second-hand value (Jin et al., 2020, as quoted by Lonergan et al., 2026) by 0.79 eV. Our DFT code gives the same barrier within 0.01, and the cause is unchecked. Scandium was left out of these rules after that was seen. The other nine missed by 0.07 on average, where their measured barriers average only 0.11 and none is over 0.25, so they miss the bar too. Of four barriers for electrons, two came out at about half the measured value, and one at over twice it. Larger barriers are unchecked, and the gaps weren't scored.", "properties": {"barrier for electrons": {"bar": "missed, with only four measured junctions against the six needed, which were 0.18 eV off on barriers that average 0.33", "least_change_taken_as_resolved": "0.35 eV"}, "barrier for holes": {"bar": "missed, with an error in a change of 0.25 eV, or 0.09 without one junction with scandium, where predicting no change has 0.17 and the bar is half of that", "least_change_taken_as_resolved": "0.35 eV"}}, "failed": {"barrier for holes, counting one junction with scandium, which was then left out of the family": "an error in a change of 0.25 eV, against a bar of 0.09 and 0.17 for predicting no change"}}, "limits": "The atoms are at rest and the interfaces abrupt. Each layer is taken as coherent and uniform, whether or not it could be grown so. This method's gaps are mostly too small, by up to about 0.3 eV in cubic III–V compounds, 0.5 in cubic II–VI ones and 0.9 in ZnO, so it can close a narrow gap that is really open. On this polar face the layers' polarisation gives them fields. The barriers are the steps at the interfaces, without those. An alloy's small cell can split its top valence bands without any strain, which lifts its valence edge. The small cell also mixes the valleys, so the conduction edge can lie 0.3 eV above the cell's lowest level, and is then uncertain by about 0.1. The line-up is the mean over two cuts of the alloy's cell, of which the first is shown.", "definition": "A barrier is the step in energy that a carrier meets in passing from the first layer into the second, as the mean of the superlattice's two interfaces. For electrons it is the second layer's conduction edge less the first's, and for holes the first layer's valence edge less the second's.", "barriers_eV": {"HSE06": {"electrons": 0.427, "holes": 0.155}, "HSE06 with spin–orbit coupling": {"electrons": 0.427, "holes": 0.153}}, "alignment_as_calculated": "of type I, with both carriers in the first layer, though its smaller barrier is near enough to zero for the method's error to change the type", "fields_along_0001_in_the_superlattices_layers_MV_per_cm": [-1.9, 1.9], "first_layer": {"material": "Cd0.0625Zn0.9375O", "cell": "one special quasirandom structure of 32 atoms", "unstrained_a_by_Vegards_law_A": 3.251, "mean_strain_in_plane_percent": -2.12, "strain_along_growth_axis_percent": 2.14, "mean_tensile_stress_in_plane_GPa": -4.5, "mean_bond_lengths_A": {"Cd–O": 2.146, "Zn–O": 1.96}, "band_gap_eV": {"HSE06": 2.281, "HSE06 with spin–orbit coupling": 2.264}, "HSE06_valleys_above_conduction_edge_eV": {"Γ": [0.0], "U": [4.76, 4.76, 4.76], "M": [5.36, 5.36, 5.36], "K": [6.43]}, "r2SCAN_splitting_of_top_two_valence_bands_by_strain_and_the_cells_low_symmetry_eV": 0.027, "structure_before_relaxing": {"cell_A": [[6.364, 0.0, 0.0], [-3.182, 5.511, 0.0], [0.0, 0.0, 10.642]], "symbols": ["Cd", "O", "Zn", "O", "Zn", "O", "Zn", "O", "Zn", "O", "Zn", "O", "Zn", "O", "Zn", "O", "Zn", "O", "Zn", "O", "Zn", "O", "Zn", "O", "Zn", "O", "Zn", "O", "Zn", "O", "Zn", "O"], "positions_A": [[0.0, 1.837, 1.33], [0.0, 1.837, 3.326], [1.591, 0.919, 3.991], [1.591, 0.919, 0.665], [0.0, 1.837, 6.651], [0.0, 1.837, 8.647], [1.591, 0.919, 9.312], [1.591, 0.919, 5.986], [-1.591, 4.593, 1.33], [-1.591, 4.593, 3.326], [0.0, 3.674, 3.991], [0.0, 3.674, 0.665], [-1.591, 4.593, 6.651], [-1.591, 4.593, 8.647], [0.0, 3.674, 9.312], [0.0, 3.674, 5.986], [3.182, 1.837, 1.33], [3.182, 1.837, 3.326], [4.773, 0.919, 3.991], [4.773, 0.919, 0.665], [3.182, 1.837, 6.651], [3.182, 1.837, 8.647], [4.773, 0.919, 9.312], [4.773, 0.919, 5.986], [1.591, 4.593, 1.33], [1.591, 4.593, 3.326], [3.182, 3.674, 3.991], [3.182, 3.674, 0.665], [1.591, 4.593, 6.651], [1.591, 4.593, 8.647], [3.182, 3.674, 9.312], [3.182, 3.674, 5.986]]}, "structure_after_relaxing": {"cell_A": [[6.364, 0.0, 0.0], [-3.182, 5.511, 0.0], [0.0, 0.0, 10.73]], "symbols": ["Cd", "O", "Zn", "O", "Zn", "O", "Zn", "O", "Zn", "O", "Zn", "O", "Zn", "O", "Zn", "O", "Zn", "O", "Zn", "O", "Zn", "O", "Zn", "O", "Zn", "O", "Zn", "O", "Zn", "O", "Zn", "O"], "positions_A": [[0.0, 1.837, 1.463], [-0.0, 1.837, 3.608], [1.632, 0.895, 4.101], [1.687, 0.863, 0.563], [-0.0, 1.837, 6.7], [0.0, 1.837, 8.674], [1.597, 0.915, 9.35], [1.607, 0.91, 6.055], [-1.584, 4.597, 1.34], [-1.584, 4.597, 3.318], [-0.0, 3.722, 4.101], [-0.0, 3.785, 0.563], [-1.609, 4.582, 6.732], [-1.61, 4.582, 8.683], [-0.0, 3.681, 9.35], [0.0, 3.692, 6.055], [3.182, 1.829, 1.34], [3.182, 1.829, 3.318], [4.732, 0.895, 4.101], [4.677, 0.863, 0.563], [3.182, 1.858, 6.732], [3.182, 1.859, 8.683], [4.767, 0.915, 9.35], [4.757, 0.91, 6.055], [1.584, 4.597, 1.34], [1.584, 4.597, 3.318], [3.182, 3.674, 4.009], [3.182, 3.674, 0.668], [1.609, 4.582, 6.732], [1.61, 4.582, 8.684], [3.182, 3.674, 9.428], [3.182, 3.674, 5.976]]}}, "second_layer": {"material": "Mg0.1875Zn0.8125O", "cell": "one special quasirandom structure of 32 atoms", "unstrained_a_by_Vegards_law_A": 3.229, "mean_strain_in_plane_percent": -1.46, "strain_along_growth_axis_percent": 1.24, "mean_tensile_stress_in_plane_GPa": -3.7, "mean_bond_lengths_A": {"Mg–O": 1.946, "Zn–O": 1.962}, "band_gap_eV": {"HSE06": 2.863, "HSE06 with spin–orbit coupling": 2.844}, "HSE06_valleys_above_conduction_edge_eV": {"Γ": [0.0], "U": [4.59, 4.57, 4.59], "M": [5.27, 5.27, 5.27], "K": [6.16]}, "r2SCAN_splitting_of_top_two_valence_bands_by_strain_and_the_cells_low_symmetry_eV": 0.03, "structure_before_relaxing": {"cell_A": [[6.364, 0.0, 0.0], [-3.182, 5.511, 0.0], [0.0, 0.0, 10.514]], "symbols": ["Mg", "O", "Zn", "O", "Zn", "O", "Zn", "O", "Zn", "O", "Zn", "O", "Zn", "O", "Zn", "O", "Mg", "O", "Zn", "O", "Zn", "O", "Zn", "O", "Zn", "O", "Mg", "O", "Zn", "O", "Zn", "O"], "positions_A": [[0.0, 1.837, 1.314], [0.0, 1.837, 3.286], [1.591, 0.919, 3.943], [1.591, 0.919, 0.657], [0.0, 1.837, 6.571], [0.0, 1.837, 8.543], [1.591, 0.919, 9.2], [1.591, 0.919, 5.914], [-1.591, 4.593, 1.314], [-1.591, 4.593, 3.286], [0.0, 3.674, 3.943], [0.0, 3.674, 0.657], [-1.591, 4.593, 6.571], [-1.591, 4.593, 8.543], [0.0, 3.674, 9.2], [0.0, 3.674, 5.914], [3.182, 1.837, 1.314], [3.182, 1.837, 3.286], [4.773, 0.919, 3.943], [4.773, 0.919, 0.657], [3.182, 1.837, 6.571], [3.182, 1.837, 8.543], [4.773, 0.919, 9.2], [4.773, 0.919, 5.914], [1.591, 4.593, 1.314], [1.591, 4.593, 3.286], [3.182, 3.674, 3.943], [3.182, 3.674, 0.657], [1.591, 4.593, 6.571], [1.591, 4.593, 8.543], [3.182, 3.674, 9.2], [3.182, 3.674, 5.914]]}, "structure_after_relaxing": {"cell_A": [[6.364, 0.0, 0.0], [-3.182, 5.511, 0.0], [0.0, 0.0, 10.551]], "symbols": ["Mg", "O", "Zn", "O", "Zn", "O", "Zn", "O", "Zn", "O", "Zn", "O", "Zn", "O", "Zn", "O", "Mg", "O", "Zn", "O", "Zn", "O", "Zn", "O", "Zn", "O", "Mg", "O", "Zn", "O", "Zn", "O"], "positions_A": [[0.0, 1.826, 1.315], [0.0, 1.836, 3.271], [1.6, 0.923, 3.959], [1.59, 0.927, 0.662], [-0.0, 1.838, 6.603], [-0.0, 1.837, 8.57], [1.59, 0.914, 9.25], [1.593, 0.92, 5.927], [-1.588, 4.599, 1.319], [-1.602, 4.59, 3.29], [0.0, 3.677, 3.952], [0.0, 3.659, 0.659], [-1.594, 4.591, 6.604], [-1.592, 4.592, 8.567], [-0.0, 3.678, 9.247], [-0.0, 3.675, 5.922], [3.182, 1.822, 1.315], [3.182, 1.854, 3.271], [4.764, 0.923, 3.959], [4.774, 0.928, 0.662], [3.182, 1.843, 6.613], [3.182, 1.838, 8.576], [4.774, 0.914, 9.25], [4.771, 0.92, 5.927], [1.588, 4.599, 1.319], [1.602, 4.59, 3.29], [3.182, 3.674, 3.962], [3.182, 3.658, 0.665], [1.594, 4.591, 6.604], [1.592, 4.592, 8.567], [3.182, 3.679, 9.253], [3.182, 3.674, 5.915]]}}, "superlattice_before_relaxing": {"cell_A": [[6.364, 0.0, 0.0], [-3.182, 5.511, 0.0], [0.0, 0.0, 31.922]], "symbols": ["Cd", "O", "Zn", "O", "Zn", "O", "Zn", "O", "Zn", "O", "Zn", "O", "Zn", "O", "Zn", "O", "Zn", "O", "Zn", "O", "Zn", "O", "Zn", "O", "Zn", "O", "Zn", "O", "Zn", "O", "Zn", "O", "Cd", "O", "Zn", "O", "Zn", "O", "Zn", "O", "Zn", "O", "Zn", "O", "Zn", "O", "Zn", "O", "Mg", "O", "Zn", "O", "Zn", "O", "Zn", "O", "Zn", "O", "Zn", "O", "Zn", "O", "Zn", "O", "Mg", "O", "Zn", "O", "Zn", "O", "Zn", "O", "Zn", "O", "Mg", "O", "Zn", "O", "Zn", "O", "Mg", "O", "Zn", "O", "Zn", "O", "Zn", "O", "Mg", "O", "Zn", "O", "Zn", "O", "Mg", "O"], "positions_A": [[0.0, 1.837, 1.463], [-0.0, 1.837, 3.608], [1.632, 0.895, 4.101], [1.687, 0.863, 0.563], [-0.0, 1.837, 6.7], [0.0, 1.837, 8.674], [1.597, 0.915, 9.35], [1.607, 0.91, 6.055], [-1.584, 4.597, 1.34], [-1.584, 4.597, 3.318], [-0.0, 3.722, 4.101], [-0.0, 3.785, 0.563], [-1.609, 4.582, 6.732], [-1.61, 4.582, 8.683], [-0.0, 3.681, 9.35], [0.0, 3.692, 6.055], [3.182, 1.829, 1.34], [3.182, 1.829, 3.318], [4.732, 0.895, 4.101], [4.677, 0.863, 0.563], [3.182, 1.858, 6.732], [3.182, 1.859, 8.683], [4.767, 0.915, 9.35], [4.757, 0.91, 6.055], [1.584, 4.597, 1.34], [1.584, 4.597, 3.318], [3.182, 3.674, 4.009], [3.182, 3.674, 0.668], [1.609, 4.582, 6.732], [1.61, 4.582, 8.684], [3.182, 3.674, 9.428], [3.182, 3.674, 5.976], [0.0, 1.837, 12.193], [-0.0, 1.837, 14.339], [1.632, 0.895, 14.831], [1.687, 0.863, 11.294], [-1.584, 4.597, 12.071], [-1.584, 4.597, 14.048], [-0.0, 3.722, 14.831], [-0.0, 3.785, 11.294], [3.182, 1.829, 12.071], [3.182, 1.829, 14.048], [4.732, 0.895, 14.831], [4.677, 0.863, 11.294], [1.584, 4.597, 12.071], [1.584, 4.597, 14.048], [3.182, 3.674, 14.74], [3.182, 3.674, 11.398], [0.0, 1.826, 17.41], [0.0, 1.836, 19.366], [1.6, 0.923, 20.055], [1.59, 0.927, 16.758], [-0.0, 1.838, 22.699], [-0.0, 1.837, 24.665], [1.59, 0.914, 25.346], [1.593, 0.92, 22.022], [-1.588, 4.599, 17.414], [-1.602, 4.59, 19.386], [0.0, 3.677, 20.047], [0.0, 3.659, 16.755], [-1.594, 4.591, 22.7], [-1.592, 4.592, 24.663], [-0.0, 3.678, 25.343], [-0.0, 3.675, 22.017], [3.182, 1.822, 17.411], [3.182, 1.854, 19.367], [4.764, 0.923, 20.055], [4.774, 0.928, 16.758], [3.182, 1.843, 22.709], [3.182, 1.838, 24.672], [4.774, 0.914, 25.346], [4.771, 0.92, 22.022], [1.588, 4.599, 17.414], [1.602, 4.59, 19.386], [3.182, 3.674, 20.058], [3.182, 3.658, 16.761], [1.594, 4.591, 22.7], [1.592, 4.592, 24.663], [3.182, 3.679, 25.348], [3.182, 3.674, 22.011], [0.0, 1.826, 27.961], [0.0, 1.836, 29.918], [1.6, 0.923, 30.606], [1.59, 0.927, 27.309], [-1.588, 4.599, 27.965], [-1.602, 4.59, 29.937], [0.0, 3.677, 30.599], [0.0, 3.659, 27.306], [3.182, 1.822, 27.962], [3.182, 1.854, 29.918], [4.764, 0.923, 30.606], [4.774, 0.928, 27.309], [1.588, 4.599, 27.965], [1.602, 4.59, 29.937], [3.182, 3.674, 30.609], [3.182, 3.658, 27.312]]}, "superlattice_after_relaxing": {"cell_A": [[6.364, 0.0, 0.0], [-3.182, 5.511, 0.0], [0.0, 0.0, 31.922]], "symbols": ["Cd", "O", "Zn", "O", "Zn", "O", "Zn", "O", "Zn", "O", "Zn", "O", "Zn", "O", "Zn", "O", "Zn", "O", "Zn", "O", "Zn", "O", "Zn", "O", "Zn", "O", "Zn", "O", "Zn", "O", "Zn", "O", "Cd", "O", "Zn", "O", "Zn", "O", "Zn", "O", "Zn", "O", "Zn", "O", "Zn", "O", "Zn", "O", "Mg", "O", "Zn", "O", "Zn", "O", "Zn", "O", "Zn", "O", "Zn", "O", "Zn", "O", "Zn", "O", "Mg", "O", "Zn", "O", "Zn", "O", "Zn", "O", "Zn", "O", "Mg", "O", "Zn", "O", "Zn", "O", "Mg", "O", "Zn", "O", "Zn", "O", "Zn", "O", "Mg", "O", "Zn", "O", "Zn", "O", "Mg", "O"], "positions_A": [[0.0, 1.839, 1.471], [-0.0, 1.842, 3.62], [1.631, 0.899, 4.107], [1.691, 0.865, 0.588], [-0.0, 1.839, 6.713], [-0.0, 1.838, 8.692], [1.598, 0.915, 9.356], [1.605, 0.913, 6.067], [-1.591, 4.595, 1.355], [-1.586, 4.6, 3.336], [-0.0, 3.726, 4.107], [-0.0, 3.791, 0.588], [-1.608, 4.585, 6.735], [-1.609, 4.583, 8.691], [-0.0, 3.683, 9.356], [0.0, 3.692, 6.067], [3.182, 1.841, 1.357], [3.182, 1.834, 3.337], [4.732, 0.899, 4.107], [4.673, 0.865, 0.588], [3.182, 1.859, 6.735], [3.182, 1.858, 8.691], [4.766, 0.915, 9.356], [4.759, 0.913, 6.067], [1.591, 4.595, 1.355], [1.585, 4.6, 3.336], [3.182, 3.678, 4.021], [3.182, 3.677, 0.662], [1.608, 4.585, 6.735], [1.609, 4.583, 8.691], [3.182, 3.674, 9.429], [3.182, 3.677, 5.99], [0.0, 1.837, 12.198], [-0.0, 1.833, 14.349], [1.634, 0.882, 14.826], [1.688, 0.862, 11.306], [-1.586, 4.595, 12.074], [-1.589, 4.588, 14.055], [0.0, 3.724, 14.824], [-0.0, 3.785, 11.305], [3.182, 1.83, 12.078], [3.182, 1.828, 14.06], [4.73, 0.882, 14.826], [4.676, 0.862, 11.306], [1.586, 4.595, 12.074], [1.589, 4.588, 14.055], [3.182, 3.671, 14.76], [3.182, 3.672, 11.405], [-0.0, 1.824, 17.376], [-0.0, 1.836, 19.337], [1.594, 0.927, 20.051], [1.608, 0.916, 16.781], [-0.0, 1.837, 22.696], [0.0, 1.837, 24.655], [1.59, 0.915, 25.338], [1.591, 0.921, 22.013], [-1.599, 4.591, 17.442], [-1.608, 4.586, 19.401], [0.0, 3.669, 20.049], [0.0, 3.677, 16.78], [-1.593, 4.593, 22.691], [-1.589, 4.595, 24.648], [0.0, 3.678, 25.331], [-0.0, 3.672, 22.012], [3.182, 1.828, 17.431], [3.182, 1.861, 19.376], [4.77, 0.927, 20.052], [4.756, 0.916, 16.781], [3.182, 1.839, 22.699], [3.182, 1.834, 24.656], [4.774, 0.915, 25.338], [4.773, 0.921, 22.013], [1.599, 4.591, 17.442], [1.608, 4.586, 19.401], [3.182, 3.672, 20.072], [3.182, 3.651, 16.731], [1.593, 4.592, 22.691], [1.589, 4.595, 24.648], [3.182, 3.679, 25.323], [3.182, 3.673, 22.013], [0.0, 1.827, 27.95], [0.0, 1.838, 29.903], [1.612, 0.918, 30.562], [1.589, 0.931, 27.296], [-1.594, 4.596, 27.943], [-1.616, 4.583, 29.905], [0.0, 3.691, 30.56], [0.0, 3.656, 27.289], [3.182, 1.827, 27.937], [3.182, 1.872, 29.882], [4.753, 0.918, 30.562], [4.775, 0.931, 27.296], [1.594, 4.596, 27.943], [1.616, 4.583, 29.905], [3.182, 3.674, 30.614], [3.182, 3.655, 27.277]]}, "run_times": ["r²SCAN+rVV10 relaxation of a strained layer in VASP, 2 runs (32 atoms): 1,120 to 3,045 s each on 16 vCPUs (AMD EPYC).", "r²SCAN and HSE06 levels of a strained layer in VASP, 2 runs (32 atoms): 2,459 to 3,660 s each on 16 vCPUs (Intel Xeon).", "r²SCAN levels of a strained layer, without and with spin–orbit coupling, in VASP, 2 runs (32 atoms): 1,025 to 1,194 s each on 16 vCPUs (AMD EPYC).", "r²SCAN relaxation of the superlattice in VASP, 2 runs (96 atoms): 4,054 to 4,216 s each on 60 vCPUs (AMD EPYC, Intel Xeon)."]}